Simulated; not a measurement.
{"formula": "UPCl10", "space_group": "P-1", "property": "effective masses", "method": {"name": "r²SCAN+rVV10 without spin–orbit coupling or phonons, as the bare bands' conductivity masses, averaged over each edge's carriers at 300 K", "program": "The DFT code and BoltzTraP2 26.3.1"}, "notes": ["A carrier's mass is the harmonic mean over directions.", "The distance to the next band is the least at one k-point, among the states within 0.1 eV of the edge.", "A density-of-states mass is that of one band with both spins which would hold as many carriers.", "The moments are held in their order, which a real crystal may have lost at 300 K. Another order, even of nearly the same energy, can halve or double a heavy mass.", "Values are capped at 50 mₑ. A heavier mass is only rough, and the interpolation's noise can make it far too light.", "In reality an actinide's 5f bands are much changed by spin–orbit coupling and by correlation, which are left out, so the figures for any edge that is made of them are only a rough guide.", "Coordinates of k are in the reciprocal axes of the conventional cell.", "The remaining notes are on the crystal's structure and ground state.", "A partly filled 5f shell has several states in r²SCAN, and a calculation can end in one that is up to 0.1 eV per atom above the lowest, with another gap and another ranking of the magnetic orders. In our tests against measurement, r²SCAN bound uranium's fluorides and chlorides too strongly, by 0.06 to 0.24 eV per atom, and most at its highest valences.", "The ground state's moments on uranium are the spins alone, without the orbital moments that spin–orbit coupling brings. The real moments on uranium, and their order, may be quite different, or they may vanish.", "r²SCAN puts the filled 5f levels of uranium too high and the empty ones too low, so the real gap may be much wider than r²SCAN's, as it was by 1.5 to 2 eV in our tests of three dioxides.", "With spin–orbit coupling a gap in r²SCAN+rVV10 is usually too narrow, so it needn't be nearer the real one than the gap without.", "r²SCAN+rVV10 can choose the wrong magnetic order, or give one to a crystal that really has none."], "caution": "Some of these results are doubtful; see the notes after them.", "values": {"electron_mass_mₑ": 7.6, "electron_masses_by_direction_mₑ": {"along b": 2.8, "at 2° from the normal to the bc plane": 25, "normal to the ab plane": "over 50"}, "electron_density_of_states_mass_mₑ": 5.0, "effective_density_of_conduction_states_at_300_K_per_cm3": 2.8e+20, "conduction_bottom_at": "zone-boundary point k = (0, 0.5, 0)", "distance_to_the_next_conduction_band_of_its_spin_eV": 0.0, "distance_to_the_conduction_bottom_of_the_other_spin_eV": 0.29, "hole_mass_mₑ": "over 50", "hole_masses_by_direction_mₑ": {"at 12° from the normal to the ac plane": "over 50", "at 12° from a": "over 50", "normal to the ab plane": "over 50"}, "hole_density_of_states_mass_mₑ": 16, "effective_density_of_valence_states_at_300_K_per_cm3": 1.7e+21, "valence_top_at": "zone-boundary point k = (−0.5, 0.5, 0.5)", "distance_to_the_next_valence_band_of_its_spin_eV": 0.05, "distance_to_the_valence_top_of_the_other_spin_eV": 1.13}, "structure": {"cell": {"a": 6.946, "b": 7.313, "c": 13.542, "alpha": 90.06, "beta": 92.1, "gamma": 105.7}, "sites": [["U", "1a", 0, 0, 0], ["U", "1b", 0, 0, 0.5], ["P", "2i", 0.3754, 0.5882, 0.2601], ["Cl", "2i", 0.1239, 0.2968, 0.6071], ["Cl", "2i", 0.1034, 0.0044, 0.1798], ["Cl", "2i", 0.1154, 0.5223, 0.1906], ["Cl", "2i", 0.1391, 0.8069, 0.6246], ["Cl", "2i", 0.2496, 0.319, 0.9777], ["Cl", "2i", 0.2595, 0.8299, 0.9539], ["Cl", "2i", 0.3321, 0.0843, 0.4186], ["Cl", "2i", 0.3382, 0.5816, 0.402], ["Cl", "2i", 0.4723, 0.1597, 0.778], ["Cl", "2i", 0.4799, 0.5946, 0.7762]], "relaxed_in": "r²SCAN+rVV10", "starting_structure": "a calculated one from the Materials Project"}, "ground_state": {"method": "r²SCAN+rVV10", "program": "dft", "energy_above_hull_meV_per_atom": 0, "magnetic_order": "ferromagnetic", "kind_of_order_is_decided_in_this_method": false}, "notes_on_the_results": {"notes": ["Electrons, whose edge lies at the zone-boundary point k = (0, 0.5, 0): 2.82 mₑ along b, 25.0 at 2° from the normal to the bc plane and over 320 normal to the ab plane, with a harmonic mean of 7.55. Their density-of-states mass, that of one band with both spins which would hold as many carriers as all their valleys do, is 5.03 mₑ. At the edge's own wavevector, the next band of its spin lies 0.07 eV higher. Among the states within 0.1 eV of the edge, that vertical distance falls to zero. The other spin's edge lies about 0.29 eV higher.", "The valence band comes within 0.02 eV of its top at the zone-boundary point k = (0, 0.5, 0) too.", "Holes, whose edge lies at the zone-boundary point k = (−0.5, 0.5, 0.5): 13000 mₑ at 12° from the normal to the ac plane, 28000 at 12° from a and over 100000 normal to the ab plane, with a harmonic mean of 25000. Their band comes within 0.02 eV of that edge at the zone-boundary point k = (0, 0.5, 0), where the gap counts as direct. Their density-of-states mass, that of one band with both spins which would hold as many carriers as all their valleys do, is 16.5 mₑ. At the edge's own wavevector, the next band of its spin lies 0.05 eV lower. Among the states within 0.1 eV of the edge, that vertical distance is no smaller. The other spin's edge lies about 1.13 eV lower.", "HSE06 puts the valence top at zone-boundary point k = (0.5, 0, 0), so the holes' masses may differ from these.", "The gap of these bands, 1.62 eV, is well under HSE06's, 3.77, so their edges may be other states than the real ones, or have other shapes.", "The remaining notes are on the crystal's structure and ground state.", "The magnetic order is undecided, since the lowest states are too close to rank with confidence.", "The gap depends on the order: in r²SCAN+rVV10 and on the same k-points, another state, with opposed spins and no net moment, has a gap that is 0.07 eV wider."], "on_the_method": {"known_error": "We have no test on magnets or on crystals of molecules or on bands as narrow as its electrons' and holes', whose masses depend strongly on the functional, and whose real carriers often hop as small polarons."}}, "run_times": {"this_property": ["r²SCAN+rVV10 single point with band energies, 5 runs (24 atoms, 80 k-points, spin-polarised): from 46 s (bands at 1 k-point) to 2.3 min (bands at 320 k-points) on 16 vCPUs (AMD EPYC), summing to 8.0 min.", "BoltzTraP2, band interpolation and Boltzmann transport (24 atoms, 20 bands, 299 irreducible k-points): 4 s on 4 vCPUs (AMD EPYC).", "Together these used 2.1 vCPU-hours."]}}